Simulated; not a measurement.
{"formula": "(NH4)2Ni(H2P2O7)2·2H2O", "space_group": "P-1", "property": "electric field gradients and quadrupole couplings", "method": {"name": "r²SCAN+U+rVV10 (U = 2.4 eV on Ni)", "program": "our DFT code", "known_error": "In our tests on 74 crystals, none a known magnet or with a U, 83 quadrupole couplings lay typically 10% from the measured ones, but small ones can be far off, and in four salts with nearly degenerate d orbitals Fe's Mössbauer splittings were mostly 1.6 to 3 times too large."}, "notes": ["The gradients are for atoms at rest. Vzz is the tensor's principal value of largest size. A coupling is the size of eQVzz/h, for the isotope's tabulated quadrupole moment Q (Stone, IAEA, INDC(NDS)-0833, 2021). A site's number counts its element's sites in the structure's order.", "The gradient at Ni is less sure than the known error says. In our repeats of gradients over 0.3 × 10²¹ V/m² that passed our other checks, our DFT code's and VASP's sizes differed by over a quarter at 17 of 48 sites of Ni and 12 of 44 of Ir, against 4% of all others.", "The gradients are those of the magnetic state, whose order, uneven filling of the orbitals or slight distortion can give a site a gradient or an asymmetry that the structure's symmetry forbids. Where it makes a site's atoms differ, the largest is given. An NQR line leaves out the hyperfine field of that order, which would split it.", "Our tests had no ²H, and no ¹⁴N in a molecule. Where water or a CH₃, NH₃ or NH₄ group turns, a measured coupling is an average, and can be far smaller.", "The remaining notes are on the crystal's structure and ground state.", "In our tests on oxides of divalent Mn or Ni, the gap in r²SCAN with a U was mostly too narrow, by up to 1.8 eV.", "r²SCAN+U+rVV10 can choose the wrong magnetic order, or give one to a crystal that really has none."], "caution": "Some of these results are doubtful; see the notes after them.", "structure": {"cell": {"a": 6.944, "b": 7.146, "c": 7.697, "alpha": 80.06, "beta": 68.91, "gamma": 87.64}, "sites": [["N", "2i", 0.4232, 0.7896, 0.1945], ["H", "2i", 0.1035, 0.2058, 0.6652], ["H", "2i", 0.123, 0.3402, 0.8029], ["H", "2i", 0.2493, 0.4756, 0.0424], ["H", "2i", 0.3215, 0.8921, 0.173], ["H", "2i", 0.3675, 0.6584, 0.1956], ["H", "2i", 0.4389, 0.79, 0.3225], ["H", "2i", 0.4031, 0.2165, 0.4385], ["H", "2i", 0.4348, 0.1827, 0.9114], ["Ni", "1a", 0, 0, 0], ["P", "2i", 0.1445, 0.2325, 0.2719], ["P", "2i", 0.2709, 0.7157, 0.7355], ["O", "2i", 0.0439, 0.2335, 0.7941], ["O", "2i", 0.097, 0.7301, 0.6403], ["O", "2i", 0.1829, 0.1096, 0.1215], ["O", "2i", 0.2078, 0.1528, 0.436], ["O", "2i", 0.2473, 0.5189, 0.8514], ["O", "2i", 0.2554, 0.4298, 0.176], ["O", "2i", 0.2616, 0.8786, 0.8372], ["O", "2i", 0.4659, 0.7321, 0.5506]], "relaxed_in": "r²SCAN+U+rVV10 (U = 2.4 eV on Ni)", "starting_structure": "a measured one from the Crystallography Open Database"}, "values": {"sites": {"N": {"Vzz_1e21_V_per_m2": 0.38, "asymmetry": 0.82, "Vzz_axis": "at 29° to the line to its nearest atom, an H", "isotope": "14N", "quadrupole_coupling_size_MHz": 0.187, "highest_NQR_line_MHz": 0.178}, "H1": {"Vzz_1e21_V_per_m2": 3.43, "asymmetry": 0.12, "isotope": "2H", "quadrupole_coupling_size_MHz": 0.237, "highest_NQR_line_MHz": 0.185}, "H2": {"Vzz_1e21_V_per_m2": 3.28, "asymmetry": 0.12, "isotope": "2H", "quadrupole_coupling_size_MHz": 0.227, "highest_NQR_line_MHz": 0.177}, "H3": {"Vzz_1e21_V_per_m2": 1.73, "asymmetry": 0.21, "isotope": "2H", "quadrupole_coupling_size_MHz": 0.12, "highest_NQR_line_MHz": 0.096}, "H4": {"Vzz_1e21_V_per_m2": 2.8, "asymmetry": 0.01, "isotope": "2H", "quadrupole_coupling_size_MHz": 0.193, "highest_NQR_line_MHz": 0.146}, "H5": {"Vzz_1e21_V_per_m2": 2.97, "asymmetry": 0.02, "isotope": "2H", "quadrupole_coupling_size_MHz": 0.205, "highest_NQR_line_MHz": 0.155}, "H6": {"Vzz_1e21_V_per_m2": 2.79, "asymmetry": 0.02, "isotope": "2H", "quadrupole_coupling_size_MHz": 0.193, "highest_NQR_line_MHz": 0.146}, "H7": {"Vzz_1e21_V_per_m2": 1.94, "asymmetry": 0.19, "isotope": "2H", "quadrupole_coupling_size_MHz": 0.134, "highest_NQR_line_MHz": 0.107}, "H8": {"Vzz_1e21_V_per_m2": 2.88, "asymmetry": 0.0, "isotope": "2H", "quadrupole_coupling_size_MHz": 0.199, "highest_NQR_line_MHz": 0.149}, "Ni": {"Vzz_1e21_V_per_m2": 2.87, "asymmetry": 0.86, "isotope": "61Ni", "quadrupole_coupling_size_MHz": 11.2, "highest_NQR_line_MHz": 6.28}, "P1": {"Vzz_1e21_V_per_m2": -4.99, "asymmetry": 0.94}, "P2": {"Vzz_1e21_V_per_m2": 5.69, "asymmetry": 0.82}, "O1": {"Vzz_1e21_V_per_m2": -13.1, "asymmetry": 0.73, "isotope": "17O", "quadrupole_coupling_size_MHz": 8.13, "highest_NQR_line_MHz": 2.25}, "O2": {"Vzz_1e21_V_per_m2": 12.9, "asymmetry": 0.53, "isotope": "17O", "quadrupole_coupling_size_MHz": 7.98, "highest_NQR_line_MHz": 2.28}, "O3": {"Vzz_1e21_V_per_m2": 8.54, "asymmetry": 0.3, "isotope": "17O", "quadrupole_coupling_size_MHz": 5.28, "highest_NQR_line_MHz": 1.56}, "O4": {"Vzz_1e21_V_per_m2": 8.42, "asymmetry": 0.19, "isotope": "17O", "quadrupole_coupling_size_MHz": 5.21, "highest_NQR_line_MHz": 1.55}, "O5": {"Vzz_1e21_V_per_m2": 8.4, "asymmetry": 0.34, "isotope": "17O", "quadrupole_coupling_size_MHz": 5.2, "highest_NQR_line_MHz": 1.53}, "O6": {"Vzz_1e21_V_per_m2": 10.6, "asymmetry": 0.83, "isotope": "17O", "quadrupole_coupling_size_MHz": 6.55, "highest_NQR_line_MHz": 1.78}, "O7": {"Vzz_1e21_V_per_m2": 8.45, "asymmetry": 0.59, "isotope": "17O", "quadrupole_coupling_size_MHz": 5.23, "highest_NQR_line_MHz": 1.48}, "O8": {"Vzz_1e21_V_per_m2": 10.8, "asymmetry": 0.95, "isotope": "17O", "quadrupole_coupling_size_MHz": 6.67, "highest_NQR_line_MHz": 1.78}}}, "ground_state": {"method": "r²SCAN+U+rVV10", "program": "our DFT code", "energy_above_hull_meV_per_atom": 0, "magnetic_order": "ferromagnetic", "kind_of_order_is_decided_in_this_method": false}, "notes_on_the_results": {"notes": ["By Löwdin's projections, N's p orbital along the axis of Vzz holds 1.40 electrons, and the two across it 1.42 each on average. These counts move charge from anions to cations, so they compare only between sites with like neighbours, and to about 0.03 electron. In our tests an imbalance of under 0.2 electron followed the gradient poorly.", "Where the asymmetry is near 1, Vzz's sign and axis say little.", "The remaining notes are on the crystal's structure and ground state.", "Its volume ends 6% smaller than in the measured structure from which it began. The calculation leaves out thermal and zero-point expansion.", "The magnetic order is undecided, since the lowest states are too close to rank with confidence.", "The gap depends on the order: in r²SCAN+U+rVV10 and on the same k-points, another state, with opposed spins and no net moment, has a gap that is 0.06 eV wider."]}, "run_times": {"this_property": ["Our DFT code, r²SCAN+U+rVV10 single point with electric field gradients (39 atoms, 120 k-points, spin-polarised): 79 s on 16 vCPUs (Intel Xeon).", "Our DFT code, r²SCAN+U+rVV10 single point (39 atoms, 120 k-points, spin-polarised): 2.2 min on 16 vCPUs (AMD EPYC).", "Together these used 57 vCPU-minutes."]}}